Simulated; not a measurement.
{"formula": "Ta4FeGe", "space_group": "P4/mcc", "property": "magnetic ground state among collinear orders", "method": {"name": "r²SCAN", "program": "dft", "known_error": "On metals of V to Ni other than oxides and halides in our tests, it told rightly whether a magnet has a net moment or is an antiferromagnet in 82 of 96, made strong magnets' net moments 14% too large on average, and gave moments to 13 of 22 that have no magnetic order. Its competing phases and elements may have used any of our builds. Put on one zero, their energies agreed within 0.13 meV per atom in nine of ten, but about one magnetic run in fifty ended in another state."}, "notes": ["The moments are spins alone, and a site's is that within a sphere whose radius is about 0.4 of its atom's shortest bond.", "The values with spin–orbit coupling rest on a further run, with no atom moved and the spins started along c. All the others leave it out.", "r²SCAN puts the magnetic metals Cr, Fe and Co too low in energy beside many of their compounds, so one that has been made can seem unstable, most of all where that element is among its competing phases.", "Plain r²SCAN's moments in the antiferromagnetic metals that we tested were about right where the measured ones are large, but 1 to 2 μB too high where those are about 2 μB or less. Plain r²SCAN also gives moments, small or large, to many metals that have no magnetic order."], "caution": "Some of these results are doubtful; see the notes after them.", "structure": {"cell": {"a": 6.252, "c": 5.012}, "sites": [["Ta", "8m", 0.1478, 0.3302, 0], ["Fe", "2a", 0, 0, 0.25], ["Ge", "2c", 0.5, 0.5, 0.25]], "relaxed_in": "r²SCAN", "starting_structure": "a calculated one, made by putting other elements into a structure from the Materials Project or the Crystallography Open Database and relaxing it with the learned potential PET-OMat"}, "values": {"magnetic_order": "antiferromagnetic", "kind_of_order_is_decided_in_this_method": true, "net_moment_μB_per_formula_unit": 0.0, "site_moments_μB": {"Ta": [0.04, -0.04, 0.0], "Fe": [1.46, -1.46]}, "with_spin_orbit": {"sizes_of_spin_moments_μB": {"Fe": 1.44}}, "without_it_on_the_same_k_points": {"sizes_of_spin_moments_μB": {"Fe": 1.45}}, "list_of_orders": [{"order": "the ground state's order (spins opposed in none of the Fe–Fe pairs at 2.51 Å and half at 6.26 Å)", "energy_meV_per_magnetic_atom": -15.1}, {"order": "spins opposed in none of the Fe–Fe pairs at 2.51 Å and all at 6.26 Å", "energy_meV_per_magnetic_atom": -11.7}, {"order": "parallel spins", "energy_meV_per_magnetic_atom": 0}, {"order": "spins opposed in half of the Fe–Fe pairs at 2.51 Å and all at 6.26 Å", "energy_meV_per_magnetic_atom": 52}]}, "ground_state": {"method": "r²SCAN", "program": "dft", "energy_above_hull_meV_per_atom": 44}, "notes_on_the_results": {"notes": ["By their coarse meshes of k-points, the list's energies can be several meV off.", "Spins are parallel out to 5.01 Å, and opposed in half of the Fe–Fe pairs at 6.25 Å and in half at 6.74 Å. The spins form alternating (100) layers, 6.3 Å apart.", "This is the lowest state found from 22 collinear starts. The list's distances and energies, per Fe, are from rougher runs with fewer k-points, on one structure close to the final one. With the two compared states relaxed and with the full k-points, this state lies 15.9 meV per Fe below parallel spins. The list leaves out further states, from +52 up."]}}